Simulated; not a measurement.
{"material": "amorphous As₅Te₅₈Se₃₇", "nominal_atomic_percent": {"As": 5.0, "Se": 37.0, "Te": 58.0}, "how_its_cells_were_made": "A learned potential (a NEP) cooled 6 melts of about 100 atoms (starting temperature 1200 K) at 0.7 K/ps, under 0.3 GPa, and another, PET-MAD, annealed them. VASP, in r²SCAN+rVV10 without spin, then relaxed each glass's atoms and volume at 0 K. The melts were cooled under a load, which was chosen to bring six trial glasses near their measured densities. So fast a quench leaves more disorder than a real glass has, and the composition may really crystallise or unmix.", "cell": "Number 5 of 6. One cell's values scatter about the glass's.", "atoms_in_the_cell": {"As": 4, "Se": 37, "Te": 58}, "structure": {"method": "A learned potential's quench, last relaxed in r²SCAN+rVV10 by our DFT code.", "cubic_cell_side_angstrom": 15.005, "positions_angstrom": {"As": [[4.59, 2.72, 5.53], [12.91, 12.32, 8.31], [1.9, 10.34, 12.85], [13.29, 3.18, 11.21]], "Se": [[6.84, 11.51, 8.55], [10.39, 13.99, 6.99], [2.61, 2.04, 14.35], [8.3, 6.23, 6.97], [13.69, 3.15, 8.87], [2.21, 6.79, 1.15], [9.77, 8.65, 11.77], [12.73, 4.83, 6.39], [7.95, 13.03, 5.05], [10.09, 6.01, 8.51], [14.08, 1.06, 3.44], [6.83, 2.94, 0.5], [3.22, 8.44, 9.19], [11.61, 7.41, 14.81], [4.73, 5.4, 7.62], [1.34, 1.63, 11.21], [5.26, 3.09, 10.51], [4.67, 4.3, 3.78], [2.75, 13.68, 7.69], [11.4, 1.68, 11.31], [3.61, 4.44, 11.56], [11.26, 10.15, 10.61], [5.74, 5.93, 1.08], [3.69, 0.74, 8.27], [3.99, 3.93, 13.8], [2.73, 6.22, 8.51], [14.71, 8.71, 5.82], [14.68, 9.41, 9.92], [5.58, 9.28, 6.12], [7.69, 10.51, 14.2], [14.73, 6.23, 10.83], [2.94, 11.23, 10.93], [0.12, 11.53, 9.0], [8.7, 6.22, 13.67], [14.57, 9.92, 12.19], [6.84, 2.6, 6.6], [13.68, 12.34, 6.01]], "Te": [[3.29, 9.83, 6.99], [9.05, 4.26, 11.95], [12.21, 4.29, 2.45], [10.92, 13.64, 12.96], [1.52, 2.26, 8.77], [8.38, 4.18, 5.4], [10.95, 2.34, 13.81], [10.36, 10.41, 3.14], [9.91, 14.45, 1.73], [13.68, 14.95, 1.17], [13.4, 11.1, 0.13], [13.52, 2.37, 14.8], [10.66, 11.45, 14.61], [12.28, 5.67, 11.35], [0.82, 6.36, 13.23], [10.17, 9.83, 7.5], [13.57, 6.16, 0.94], [4.45, 13.58, 3.86], [11.55, 6.15, 4.45], [6.29, 8.03, 2.47], [8.16, 0.08, 10.19], [9.18, 3.64, 1.39], [7.31, 13.83, 1.07], [11.6, 13.29, 4.82], [14.85, 3.68, 5.53], [6.21, 6.69, 13.71], [4.95, 9.97, 0.98], [1.7, 3.45, 1.39], [0.8, 5.5, 3.61], [2.0, 13.64, 5.23], [7.13, 11.63, 3.03], [11.85, 7.65, 7.57], [13.29, 9.06, 3.75], [6.23, 10.55, 12.25], [7.46, 1.04, 13.87], [11.81, 1.08, 7.68], [13.99, 11.76, 2.75], [2.01, 7.62, 5.15], [6.21, 13.25, 10.3], [9.01, 9.0, 5.13], [5.86, 12.97, 6.52], [2.21, 14.04, 11.17], [13.8, 14.7, 9.0], [7.62, 8.76, 10.49], [4.98, 1.35, 3.32], [0.98, 8.94, 1.21], [7.16, 4.73, 10.01], [4.95, 0.18, 12.85], [10.07, 12.48, 10.58], [1.69, 1.41, 3.3], [4.27, 13.11, 14.56], [2.94, 7.88, 12.43], [9.95, 7.93, 1.64], [9.6, 1.68, 3.33], [0.39, 13.4, 13.12], [1.78, 14.11, 0.45], [2.75, 10.62, 2.52], [5.13, 6.68, 5.33]]}}, "density": {"method": "The volume that VASP's r²SCAN+rVV10 gave after the learned potential's quench.", "known_error": "It was about 4% under the measured density in 32 chalcogenide glasses and films.", "g_per_cm3": 5.22}, "thermal_conductivity": {"method": "Calculated by the harmonic theory of Allen and Feldman, in r²SCAN+rVV10 without spin, by our plane-wave PAW DFT code. That relaxed the cell's atoms again at its volume, to 0.003 eV/Å, and found its force constants by perturbation theory, at 300 eV and Γ. They were interpolated to 4×4×4 wavevectors. The long-ranged forces of the Born charges are left out in this cell, where the filled and empty levels at that k-point, which may be a defect's, lie within 0.5 eV, and the levels there are smeared by 0.05 eV. A mode's diffusivity sums its couplings to the others by the heat flux, and we gave that sum's delta function a Gaussian's standard deviation of 0.27 meV, which is four spacings of the lower half of the modes. The modes have Bose–Einstein statistics, and the structure is frozen at every temperature. Anharmonicity, the long free paths of sound waves, any electrons' heat and a film's interfaces are left out.", "known_error": "It usually reads low, and it failed its check on changes. For about 35 chalcogenide glasses and films at room temperature, it gave a median of about 0.75 of the measured value, and 0.6 to 1.15 for eight in ten. Most bulk selenides read about 0.7, as did Ge₂Sb₂Te₅, the best-measured film, while one laboratory's films and two Te-rich glasses mostly read high. It followed the changes among bulk Ge–Ga–Se glasses, but among like tellurides it did worse than assuming none. Other temperatures are unchecked, and many such glasses soften or crystallise below 600 K.", "at_300_k_w_per_m_k": 0.134, "along_x_y_and_z_at_300_k_w_per_m_k": [0.131, 0.133, 0.139], "by_temperature_w_per_m_k": {"100 K": 0.128, "150 K": 0.132, "200 K": 0.133, "250 K": 0.134, "300 K": 0.134, "400 K": 0.135, "500 K": 0.135, "600 K": 0.135}}, "run_times": ["r²SCAN+rVV10 relaxation, perturbation theory and Allen–Feldman sums in our DFT code (99 atoms): 3,205 s on 16 vCPUs (AMD EPYC)."]}